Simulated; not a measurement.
{"formula": "K6FeF12", "space_group": "R-3", "property": "Bader charges", "method": {"name": "r²SCAN+U (U = 2.5 eV on Fe), with Bader's analysis of the density", "program": "our DFT code", "known_error": "In our tests on over 100 crystals, our DFT code's and VASP's mean charges of an element differed by 0.01 e in the median, and by about 0.3 e at most, in perchlorates, where our DFT code's match a calculation with all the electrons."}, "notes": ["Sites are numbered by element in the order of the structure's list, and are given only where an element's atoms differ by 0.05 e or more.", "A Bader charge is not an oxidation state: in a salt it's usually smaller, and in an alloy it also counts how the atoms share the space.", "Our own script averages the atoms' charges, and gives any maximum of the density on a bond between two like atoms of a non-metal or metalloid to those atoms.", "The remaining notes are on the crystal's structure and ground state.", "In our tests on five chlorides and bromides, the gap in r²SCAN with a U was up to 1.5 eV too narrow. We have tested no fluoride, whose gap may be several eV too narrow.", "r²SCAN+U can choose the wrong magnetic order, or give one to a crystal that really has none."], "values": {"mean_charges_e": {"K": 0.9, "Fe": 2.14, "F": -0.63}, "charges_of_unlike_sites_e": {"F1": -0.8, "F2": -0.45}, "mean_basin_volumes_Å3": {"K": 19.4, "Fe": 7.3, "F": 16.8}}, "structure": {"cell": {"a": 10.874, "c": 10.202}, "sites": [["K", "18f", 0.0569, 0.4841, 0.327], ["Fe", "3a", 0, 0, 0], ["F", "18f", 0.0355, 0.1648, 0.8944], ["F", "18f", 0.0682, 0.4935, 0.059]], "relaxed_in": "r²SCAN+U (U = 2.5 eV on Fe)", "starting_structure": "a calculated one from the Alexandria database"}, "ground_state": {"method": "r²SCAN+U", "program": "our DFT code", "energy_above_hull_meV_per_atom": 45, "magnetic_order": "ferromagnetic"}, "notes_on_the_results": {"notes": ["The basins leave out 7% of the cell, where the density is under 0.001 electrons per bohr³."]}, "run_times": {"this_property": ["Our DFT code, r²SCAN+U single point with Bader charges (19 atoms, 128 k-points, spin-polarised): 34 s on 16 vCPUs (Intel Xeon)."]}}